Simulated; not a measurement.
{"formula": "BaPd2GaSb", "space_group": "P4/nmm", "property": "optical response and colour of a metal", "method": {"name": "r²SCAN", "program": "dft", "known_error": "In our tests on 21 metals, its reflectance near 633 nm missed the measured one by 4 percentage points in the median, but by 19 to 28 in copper, TiN and AuAl₂, and in an earlier test by 38 in VN."}, "notes": ["The spectrum is that of independent particles, without local fields or spin–orbit coupling. The free electrons' damping isn't calculated, but taken as 0.1 eV. The transitions between bands are smeared by 0.1 eV, and their lifetimes, which would smooth peaks and dips, are left out.", "A reflectance is a flat surface's at normal incidence, and the colour is that of its mirror reflection in daylight. They and ε are means over polarisations. The film is free-standing and has that mean ε, and the sunlight is AM1.5G. The sphere is far smaller than the wavelength, and a value for a range is a mean over photon energy.", "The lowest plasmon is taken as the first energy at which ε₁ rises through zero with an ε₂ under 2, or under 5 if that zero is sharp. The strongest peak of energy loss can lie far higher. Over 8 eV ε₁ often grazes zero, so the plasmon can be many eV wide, and another zero could have counted. Its energy hasn't been tested against measurement."], "structure": {"origin_choice": 2, "cell": {"a": 4.703, "c": 10.373}, "sites": [["Ba", "2c", 0.25, 0.25, 0.2489], ["Pd", "2a", 0.75, 0.25, 0], ["Pd", "2c", 0.25, 0.25, 0.6003], ["Ga", "2b", 0.75, 0.25, 0.5], ["Sb", "2c", 0.25, 0.25, 0.8671]], "relaxed_in": "r²SCAN", "starting_structure": "a calculated one from the Open Quantum Materials Database"}, "values": {"unscreened_plasma_energy_of_free_electrons_eV": 3.92, "least_unscreened_plasma_energy_over_polarisations_eV": 3.75, "polarisation_of_plasmon_and_onset": "none, as they are those of the mean ε", "lowest_plasmon_eV": 12.04, "interband_onset_eV": null, "reflectance_percent": {"450 nm": 38, "550 nm": 50, "633 nm": 63, "650 nm": 64}, "permittivity_at_633_nm": {"ε1": -6.8, "ε2": 9.2}, "interband_ε2": {"0.5 eV": 45, "0.75 eV": 48, "1 eV": 31, "1.25 eV": 22, "1.5 eV": 16, "2 eV": 8.5, "3 eV": 5.9, "5 eV": 5.9}, "plasmonic_quality_−ε1/ε2_at_633_nm": 0.74, "colour_CIELAB": {"L*": 77, "a*": 7, "b*": 15, "C*": 16}, "sunlight_absorbed_by_an_opaque_piece_percent": 41, "daylight_through_a_10_nm_film_percent": 48, "width_of_hyperbolic_range_eV": 0.0, "absorption_of_a_small_sphere_in_water_um2_per_um3": {"400 to 700 nm": 32, "700 to 1350 nm": 6.2}, "mean_interband_ε2_from_800_to_2500_nm": 32}, "ground_state": {"method": "r²SCAN", "program": "dft", "energy_above_hull_meV_per_atom": 90, "magnetic_order": "none"}, "notes_on_the_results": {"notes": ["The free electrons' plasma energy is 3.92 eV (4.0 across c and 3.8 along c). The mean ε₁ first rises through zero at 2.56 eV, but with an ε₂ of 6.8 that is too damped to count as a plasmon. The lowest zero that is sharp, or has little loss, is the plasmon at 12.04 eV.", "Up to 8 eV, the mean ε₂ of the transitions between bands has a local peak of 7.1 at 4.0 eV. It is already over 1 at 0.3 eV, the lowest energy that is looked at, so no onset is given. A clear window, in which it stays under 1 just above the plasmon, is looked for only where the plasmon lies under 5 eV.", "At 633 nm, by axis, ε is −5.3 + 11i across c and −9.9 + 5.6i along c. Depending on the polarisation, it reflects 56% across c and 76% along c, a contrast of 19 points by the unrounded values.", "Between 0.5 and 5 eV, a small sphere of it in water absorbs with its most prominent peak at 2.36 eV, where its cross-section for each volume is 40 μm² per μm³ and ε is −3.2 + 4.0i for the polarisation that absorbs most. By 5 eV that cross-section has risen further, to 65. The sphere's plasmon needs ε₁ near −3.5 and a small ε₂.", "From 5.84 eV to 6.81 eV, ε₁ is negative for one polarisation and positive for another, and that is the widest of several such stretches. But to count as hyperbolic it has to be larger in size than ε₂ in both, and no such range is 0.05 eV wide. Within that stretch it comes nearest at 6.52 eV, where ε is −0.19 + 4.7i across c and 1.7 + 5.0i along c."]}, "run_times": {"this_property": ["r²SCAN single point with independent-particle optics (10 atoms, 294 k-points, 147-point k-mesh for the optics, 171 bands, k·p interpolation between the k-points): 86 s on 4 vCPUs (AMD EPYC)."]}}